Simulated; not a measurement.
{"step": "H2* → 2 H*", "covered_by": "H*, 22 in the cell, or 20.5 a nm²", "face": "RuAl(100)", "about": "Part of a network of reactions for the thermal atomic layer deposition of RuAl on itself. The slab was cut from the crystal at rev-vdW-DF2's lattice (a = 2.993 Å), and is 8.8 Å thick, with its lowest 57% of atoms held and Al outermost. In rev-vdW-DF2 it had the lowest surface energy of 8 endings of 5 low-index faces that aren't polar, each in its smallest cell, at chemical potentials midway between those of the film's equilibria with its two neighbouring solids. In rev-vdW-DF2's tests of this slab with Cl, CO and an adatom, a finer k-mesh than the energies' moved an energy of adsorption by up to 0.02 eV (0.9%), a wider cell (where the site was the same) by 0.02 eV (0.9%), and more held layers by 0.02 eV (1.2%), where the percentages are of those energies' mean size.", "method": "Plane-wave PAW DFT in our DFT code. rev-vdW-DF2 made the structures and vibrations, from starts that learned potentials proposed, and r²SCAN+rVV10, optB88-vdW and RPBE are single points on those structures. optB88-vdW is close kin to rev-vdW-DF2, so their agreement shows little. RPBE has no dispersion, so it binds large fragments too weakly, to the slab and to each other. A star marks what is adsorbed. Energies are electronic, with no zero-point energy unless they say so. PET-MAD ran with D3 dispersion. The slab is Al48Ru36, with its lowest 48 atoms held, in a cell of 1.07 nm² by 25 Å, with a dipole correction. Its k-mesh is 2×2 shifted for structures and 3×3 for energies, which are extrapolated from a Gaussian smearing of 0.2 eV. Each energy had a search for lower electronic states. rev-vdW-DF2's also tested for a magnet, and the other methods have spin only where it found one. In a bond or a structure the slab's atoms are marked (s) and the layer's (l), and z is from the slab's highest atom under the layer alone. Atoms count as bonded within 1.22 times the sum of their covalent radii plus 0.1 Å, and hollows of different stacking aren't told apart. Wavenumbers are with the slab held still, so by the reduced mass the stretch of a bond to one of its atoms is too low, by up to about half where that atom is much the lighter. The layer is held still too, so the stretch of a heavy atom's bond to one of its light atoms can be several times too low. The layer's copies are spectators, and whatever the equation names is added to them. Every structure has that same count, which stay whole on the slab but are arranged anew, and its energy is taken against the layer alone, as its own search arranged it, which needn't be the lowest way. What is added can squeeze the spectators into the rest of a small cell, which can cost more than on a wide face at this coverage. Only a metal atom that is added, bare or in a complex, may bond to spectators, and not if one of its ligands is their like. Any other bond to one counts as another species, and so as another step. Whether such a layer would form, or last at a process's temperature, isn't tested here. Each reactant and product is at its lowest found, in a cell of its own with the whole layer. But H2* was sought by landing the free molecule, so a lower form may lie behind a barrier. A path may pass through such a form, and the values still count from the given one.", "the_layer_alone_in_rev-vdW-DF2": {"copies_by_their_bonds": {"H to 1 Ru": 12, "H to 1 Al": 10}}, "search": "The learned potential PET-MAD began 18 scans and 40 guesses with the bonds half made, tried tops in 112 further arrangements of the spectators, and refined the lowest. DFT tried 2 of its lowest paths, and a lower one may exist. Moves between sites, of the spectators too, are taken to be faster than the step.", "known_errors": ["Against 15 barriers of small molecules on Ru, Rh, Ir and NiAl, derived from measurements (three are those of functionals that match molecular beams, one of them RPBE), the mean absolute error was 0.41 eV (46% of the mean size) in rev-vdW-DF2, 0.50 (55%) in r²SCAN+rVV10, 0.35 (39%) in optB88-vdW and 0.16 (18%) in RPBE. On average rev-vdW-DF2 put the 7 from the gas 0.56 eV (77%) too low, the 5 splittings on the surface 0.29 eV (31%) too low and the 3 recombinations 0.28 eV (22%) too high. In rev-vdW-DF2, 29 differences between them of over 0.2 eV (0.87 on average) were 58% off, and 86% had the right sign. So rev-vdW-DF2 missed our pass mark (0.2 eV and 25%, with differences under 50% off and 85% right in sign). RPBE met it. Trends between faces are barely tested. No measured case had a halogen, a precursor or a large ligand, or was on Mo or a silicide.", "That check is of clean faces. Among spectators only two values were checked, water's binding among O on Ru and CO's barrier to burning among O on Rh (with 0.44 of a layer, against the measured 0.5), and the mean absolute error was 0.18 eV (20% of the mean size) in rev-vdW-DF2, 0.33 (37%) in r²SCAN+rVV10, 0.18 (21%) in optB88-vdW and 0.27 (30%) in RPBE. These are too few for a pass.", "A lower arrangement may exist. A fragment that is no step's reactant has seldom had such a start.", "Of 161 random states and tops on covered faces, a search twice as long from another seed found one lower by over 0.1 eV for 29 (18%), by 1.12 eV at most, and only a higher one for 25. It found one for 1 of the 2 that had none.", "In 14 random cases with no spin in the narrower cells, VASP's r²SCAN+rVV10 gave the saddles' heights over their two ends within 0.008 eV of this program's on average (1.0% of their mean size), and 0.04 eV at worst."], "outcome": "The top is a saddle that was converged on DFT's forces, with a negative curvature along its mode. DFT relaxations from its two sides gave the structures before and after it. Those could stop at 0.05 eV/Å, so either may be a shelf and no true minimum.", "top_above_the_reactants_eV": {"covered": {"rev-vdW-DF2": 1.28, "r²SCAN+rVV10": 1.63, "optB88-vdW": 1.28, "RPBE": 1.31, "range": "0.35 eV, 25% of their mean size (0.35 eV without RPBE)"}, "clean": {"rev-vdW-DF2": 0.86, "r²SCAN+rVV10": 0.84, "optB88-vdW": 0.91, "RPBE": 0.98}}, "top_above_the_free_molecule_eV": {"covered": {"rev-vdW-DF2": 0.91, "r²SCAN+rVV10": 1.18, "optB88-vdW": 0.92, "RPBE": 1.16, "range": "0.27 eV, 26% of their mean size (0.27 eV without RPBE)", "signs": "agree"}, "clean": {"rev-vdW-DF2": 0.81, "r²SCAN+rVV10": 0.8, "optB88-vdW": 0.86, "RPBE": 0.98}}, "top_above_the_products_eV": {"covered": {"rev-vdW-DF2": 1.08, "r²SCAN+rVV10": 1.12, "optB88-vdW": 1.19, "RPBE": 1.09, "range": "0.11 eV, 10% of their mean size (0.11 eV without RPBE)"}, "clean": {"rev-vdW-DF2": 1.19, "r²SCAN+rVV10": 1.0, "optB88-vdW": 1.35, "RPBE": 1.31}}, "reaction_energy_eV": {"covered": {"rev-vdW-DF2": 0.2, "r²SCAN+rVV10": 0.52, "optB88-vdW": 0.08, "RPBE": 0.22, "range": "0.44 eV, 173% of their mean size (0.44 eV without RPBE)", "signs": "agree"}, "clean": {"rev-vdW-DF2": -0.34, "r²SCAN+rVV10": -0.15, "optB88-vdW": -0.44, "RPBE": -0.33}}, "rise_of_the_top_from_the_clean_face_eV": {"rev-vdW-DF2": 0.1, "r²SCAN+rVV10": 0.38, "optB88-vdW": 0.06, "RPBE": 0.18, "range": "0.32 eV, 178% of their mean size (0.32 eV without RPBE)", "signs": "agree"}, "rates": {"about": "By transition-state theory, at kT/h over the highest in free energy of the top and the two sides, with no tunnelling, diffusion or count of equivalent paths. Where two fragments meet, a constant is per site, and is to be multiplied by both coverages. The adsorbate's atoms vibrate harmonically on a rigid slab, with imaginary modes and those under 50 cm⁻¹ raised to that, which understates the entropy of what is loosely bound. They leave out the layer's own vibrations and the entropy of its arrangements.", "°C": [200, 300, 400], "forward": {"rev-vdW-DF2_zero_point_change_to_the_top_eV": -0.12, "rev-vdW-DF2_prefactor_over_the_top_at_300_°C_per_s": "1.9e+12", "log10_rate_constant_per_s": {"rev-vdW-DF2": [-0.1, 2.1, 3.6], "r²SCAN+rVV10": [-3.9, -1.1, 0.9], "optB88-vdW": [0.0, 2.1, 3.6], "RPBE": [-0.4, 1.8, 3.3], "range": [3.9, 3.2, 2.7], "range_without_RPBE": [3.9, 3.2, 2.7]}}, "backward": {"rev-vdW-DF2_zero_point_change_to_the_top_eV": -0.11, "rev-vdW-DF2_prefactor_over_the_top_at_300_°C_per_s": "1.1e+13", "log10_rate_constant_per_s": {"rev-vdW-DF2": [2.6, 4.5, 5.8], "r²SCAN+rVV10": [2.2, 4.2, 5.5], "optB88-vdW": [1.4, 3.5, 5.0], "RPBE": [2.5, 4.4, 5.7], "range": [1.2, 1.0, 0.8], "range_without_RPBE": [1.2, 1.0, 0.8]}}, "from_the_gas": {"about": "Of an ideal gas that is trapped at every collision, and then either leaves or takes this step, on 15 sites a nm². It assumes a free way to where the path begins, which may be a ready hole in the layer, so the real chance may be orders of magnitude lower.", "collisions_per_site_and_s_at_10_Pa": [57000.0, 52000.0, 48000.0], "log10_chance_per_collision_if_the_way_in_is_free": {"rev-vdW-DF2": [-11.0, -9.4, -8.2], "r²SCAN+rVV10": [-13.9, -11.7, -10.2], "optB88-vdW": [-11.1, -9.5, -8.3], "RPBE": [-13.7, -11.6, -10.1], "range": [2.9, 2.3, 2.0], "range_without_RPBE": [2.9, 2.3, 2.0]}}}, "in_rev-vdW-DF2": {"apart": {"H2*": "no bond to the slab", "H*": "H to 1 Al"}, "along_the_path": {"before": {"eV_against_the_top_on_the_structures_mesh": -1.09, "parting_H1–H2_Å": 0.78, "bonded": "no bond to the slab"}, "top": {"eV_against_the_top_on_the_structures_mesh": 0.0, "parting_H1–H2_Å": 1.09, "bonded": "H to 1 Al (×2)"}, "after": {"eV_against_the_top_on_the_structures_mesh": -1.06, "parting_H1–H2_Å": 3.0, "bonded": "H to 1 Al (×2)"}}, "at_the_top": {"bonds_to_the_slab_Å": {"H1–Al(s)": [1.82], "H2–Al(s)": [1.82]}, "bader_charge_e": -0.67, "bader_charges_e": {"H1": -0.34, "H2": -0.34}, "work_function_eV": {"the_layer_alone": 6.27, "with_it": 6.48}, "wavenumbers_cm-1": "1273i 345 571 838 1102 1309", "to_the_nearest_spectators_Å": ["H2–H(l) 2.12", "H2–H(l) 2.12", "H2–H(l) 3.08"], "structure_Å": "H1 0.00 0.00 1.47; H2 -0.60 -0.90 1.47; Al(s) 0.51 0.77 -0.10; Al(s) -1.11 -1.67 -0.10; H(l) 1.00 -1.32 0.14; H(l) -1.60 0.41 0.14; H(l) -3.56 -0.05 1.57"}}, "run_times": ["a search for a fragment's layers with the learned potential PET-MAD (109 atoms): 948 s on 16 vCPUs (AMD EPYC).", "anneals by molecular dynamics, and relaxations with a learned potential, and not DFT (106 atoms): 127 s on one shared H100.", "relaxations with a learned potential, and not DFT (106 atoms): 1 s on one shared H100.", "rev-vdW-DF2 relaxation of a slab in our DFT code, 5 runs (106 atoms): 36 to 139 s each on 16 vCPUs (AMD EPYC, Intel Xeon).", "rev-vdW-DF2 single point on a slab in our DFT code, with a search for lower electronic states, 3 runs (106 to 108 atoms): 24 to 1,507 s each on 16 vCPUs (AMD EPYC, Intel Xeon).", "a search for a fragment's poses with the learned potential PET-MAD (86 atoms): 145 s on 16 vCPUs (AMD EPYC).", "a search for a step's saddles with the learned potential PET-MAD, 2 runs (86 to 108 atoms): 714 to 1,064 s each on 16 vCPUs (AMD EPYC, Intel Xeon).", "a search for a fragment's poses among spectators with the learned potential PET-MAD (108 atoms): 162 s on 16 vCPUs (AMD EPYC).", "rev-vdW-DF2 search for a saddle and its ends in our DFT code, with the learned potential PET-MAD choosing the steps (108 atoms): 504 s on 16 vCPUs (AMD EPYC).", "r²SCAN+rVV10 single point on a slab in our DFT code, with a search for lower electronic states, 2 runs (106 to 108 atoms): 97 to 220 s each on 16 vCPUs (AMD EPYC, Intel Xeon).", "optB88-vdW single point on a slab in our DFT code, with a search for lower electronic states, 2 runs (106 to 108 atoms): 33 to 113 s each on 16 vCPUs (AMD EPYC, Intel Xeon).", "RPBE single point on a slab in our DFT code, with a search for lower electronic states, 2 runs (106 to 108 atoms): 36 to 47 s each on 16 vCPUs (AMD EPYC, Intel Xeon).", "rev-vdW-DF2 force constants of an adsorbate by finite differences in our DFT code (108 atoms): 140 s on 16 vCPUs (AMD EPYC)."]}